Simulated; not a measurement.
{"formula": "LaMn3Ga4O12", "space_group": "Im-3", "property": "phonon spectrum", "method": {"name": "harmonic phonons by finite displacements in r²SCAN+U", "program": "The DFT code for the forces and phonopy 4.13 for the interpolation, with our own scripts for the force constants and sums", "known_error": "In our tests of r²SCAN on magnetic insulators, mostly with a U, the highest optical frequency at Γ, without any longitudinal shift, was typically 1% from the measured one and at worst 35% (17 crystals), and the entropy, which lacks the spins' part, up to 22% too low (4)."}, "notes": ["The force constants are from frozen waves at 3 distinct wavevectors, on a superlattice that is at least 12 Å across.", "The LO–TO splitting is from Born charges and ε∞ found by perturbation theory with PBEsol+U, on the crystal as relaxed in PBEsol+U, with a U of 3.9 eV on Mn, so the longitudinal modes and the highest frequency are less sure than the rest.", "The optical frequencies at Γ are without the shift of the longitudinal modes.", "The sums over the modes are given whether or not the crystal survives to each temperature, and leave out anharmonicity, thermal expansion and the spins' part.", "An instability between the calculated wavevectors could be missed, as could a weak one to a uniform strain.", "The Debye temperature is that of a Debye spectrum with the same mean frequency, and can lie far from the usual one, which rests on the sound waves.", "The dispersion's lines are in the reciprocal axes of the conventional cell, and run from Γ up to the wave that doubles the primitive cell. A point with * is interpolated, which is least sure for the lowest branches, and can make a real mode imaginary. At ζ = 0 the longitudinal modes have their shift for that direction.", "The remaining notes are on the crystal's structure and ground state.", "In our tests on oxides, the gap in r²SCAN with a U missed measured ones by 0.5 eV on average, and was about as often too wide as too narrow.", "r²SCAN+U can choose the wrong magnetic order, or give one to a crystal that really has none."], "values": {"has_imaginary_modes": false, "highest_frequency_cm-1": 683, "optical_frequencies_at_gamma_cm-1": [96, 96, 96, 127, 127, 127, 173, 173, 184, 184, 184, 202, 222, 222, 222, 242, 242, 242, 281, 281, 281, 282, 282, 282, 349, 349, 373, 373, 373, 398, 398, 398, 417, 417, 417, 476, 479, 479, 479, 495, 495, 495, 506, 541, 541, 576, 576, 576, 577, 627, 627, 627, 634, 634, 644, 644, 644], "highest_longitudinal_frequency_at_gamma_cm-1": 663, "frequencies_at_zone_boundary_cm-1": {"N": [90, 102, 107, 107, 124, 137, 143, 147, 154, 162, 177, 183, 188, 209, 214, 217, 223, 224, 230, 237, 241, 261, 267, 274, 288, 294, 295, 351, 352, 361, 368, 374, 375, 393, 412, 424, 443, 452, 455, 460, 470, 485, 487, 506, 515, 519, 540, 550, 560, 577, 582, 585, 607, 630, 632, 644, 656, 661, 670, 683], "H": [128, 128, 128, 141, 141, 141, 142, 142, 142, 171, 171, 171, 196, 196, 196, 237, 237, 237, 242, 242, 242, 270, 270, 271, 275, 275, 275, 322, 322, 322, 395, 395, 395, 415, 415, 416, 416, 451, 451, 451, 468, 468, 468, 498, 525, 525, 525, 575, 575, 575, 596, 596, 596, 608, 643, 643, 656, 668, 668, 668]}, "dispersion_cm-1": {"(ζ, 0, 0)": {"ζ = 0": [0, 0, 0, 96, 96, 98, 127, 127, 137, 173, 173, 184, 184, 184, 202, 222, 222, 223, 241, 241, 241, 281, 281, 282, 282, 282, 328, 349, 349, 373, 373, 374, 398, 398, 417, 417, 417, 425, 476, 479, 479, 479, 495, 495, 506, 541, 541, 576, 576, 576, 577, 622, 627, 627, 634, 634, 644, 644, 644, 663], "ζ = 1/2*": [85, 90, 106, 116, 123, 127, 137, 144, 162, 172, 175, 185, 187, 188, 195, 213, 222, 227, 234, 247, 250, 261, 265, 282, 284, 286, 296, 339, 350, 359, 371, 387, 389, 391, 417, 422, 435, 438, 443, 471, 486, 486, 494, 495, 506, 523, 530, 558, 573, 573, 588, 592, 614, 616, 637, 638, 653, 664, 672, 672], "ζ = 1": [128, 128, 128, 141, 141, 141, 142, 142, 142, 171, 171, 171, 196, 196, 196, 237, 237, 237, 242, 242, 242, 270, 270, 271, 275, 275, 275, 322, 322, 322, 395, 395, 395, 415, 415, 416, 416, 451, 451, 451, 468, 468, 468, 498, 525, 525, 525, 575, 575, 575, 596, 596, 596, 608, 643, 643, 656, 668, 668, 668]}, "(ζ, ζ, 0)": {"ζ = 0": [0, 0, 0, 96, 96, 98, 127, 127, 137, 173, 173, 184, 184, 184, 202, 222, 222, 223, 241, 241, 241, 281, 281, 282, 282, 282, 328, 349, 349, 373, 373, 374, 398, 398, 417, 417, 417, 425, 476, 479, 479, 479, 495, 495, 506, 541, 541, 576, 576, 576, 577, 622, 627, 627, 634, 634, 644, 644, 644, 663], "ζ = 1/4*": [59, 64, 103, 105, 112, 113, 132, 133, 149, 167, 179, 181, 183, 193, 205, 208, 218, 223, 239, 247, 248, 273, 273, 278, 282, 290, 313, 347, 353, 366, 369, 377, 385, 396, 410, 421, 432, 445, 463, 467, 468, 484, 493, 501, 514, 537, 549, 553, 562, 567, 591, 608, 611, 626, 633, 640, 650, 654, 660, 675], "ζ = 1/2": [90, 102, 107, 107, 124, 137, 143, 147, 154, 162, 177, 183, 188, 209, 214, 217, 223, 224, 230, 237, 241, 261, 267, 274, 288, 294, 295, 351, 352, 361, 368, 374, 375, 393, 412, 424, 443, 452, 455, 460, 470, 485, 487, 506, 515, 519, 540, 550, 560, 577, 582, 585, 607, 630, 632, 644, 656, 661, 670, 683]}, "(ζ, ζ, ζ)": {"ζ = 0": [0, 0, 0, 96, 96, 98, 127, 127, 137, 173, 173, 184, 184, 184, 202, 222, 222, 223, 241, 241, 241, 281, 281, 282, 282, 282, 328, 349, 349, 373, 373, 374, 398, 398, 417, 417, 417, 425, 476, 479, 479, 479, 495, 495, 506, 541, 541, 576, 576, 576, 577, 622, 627, 627, 634, 634, 644, 644, 644, 663], "ζ = 1/2*": [108, 108, 108, 122, 122, 122, 144, 144, 152, 152, 152, 203, 203, 203, 204, 228, 228, 228, 240, 240, 240, 266, 268, 268, 292, 292, 292, 344, 344, 344, 373, 373, 395, 395, 395, 441, 459, 459, 463, 463, 463, 478, 478, 478, 530, 530, 530, 555, 564, 564, 564, 599, 599, 635, 635, 635, 670, 670, 670, 677], "ζ = 1": [128, 128, 128, 141, 141, 141, 142, 142, 142, 171, 171, 171, 196, 196, 196, 237, 237, 237, 242, 242, 242, 270, 270, 271, 275, 275, 275, 322, 322, 322, 395, 395, 395, 415, 415, 416, 416, 451, 451, 451, 468, 468, 468, 498, 525, 525, 525, 575, 575, 575, 596, 596, 596, 608, 643, 643, 656, 668, 668, 668]}}, "density_of_states": {"bin_width_cm-1": 40, "percent_of_modes": [0, 1, 6, 8, 9, 8, 9, 5, 4, 7, 5, 8, 6, 5, 6, 6, 7, 0]}, "mean_frequency_cm-1": 368, "mean_frequency_by_element_cm-1": {"La": 146, "Mn": 264, "Ga": 236, "O": 456}, "debye_temperature_of_the_mean_frequency_K": 705, "widest_gap_cm-1": 0, "zero_point_energy_meV_per_atom": 68.4, "vibrational_free_energy_meV_per_atom": {"50 K": 68, "100 K": 67, "200 K": 60, "298 K": 45, "600 K": -36, "1000 K": -199}, "vibrational_entropy_J_per_K_mol_atoms": {"50 K": 0.7, "100 K": 3.7, "200 K": 11.0, "298 K": 17.8, "600 K": 32.7, "1000 K": 44.8}, "isochoric_heat_capacity_J_per_K_mol_atoms": {"50 K": 2.1, "100 K": 6.9, "200 K": 14.6, "298 K": 18.9, "600 K": 23.1, "1000 K": 24.2}, "isochoric_specific_heat_at_298_K_J_per_g_K": 0.487, "mean_on_site_force_constant_N_per_m": {"La": 207, "Mn": 307, "Ga": 266, "O": 218}, "rms_displacement_along_one_axis_at_298_K_Å": {"La": 0.06, "Mn": 0.072, "Ga": 0.058, "O": 0.071}, "rms_displacement_along_one_axis_at_0_K_Å": {"La": 0.031, "Mn": 0.041, "Ga": 0.035, "O": 0.053}}, "structure": {"cell": {"a": 7.416}, "sites": [["La", "2a", 0, 0, 0], ["Mn", "6b", 0, 0.5, 0.5], ["Ga", "8c", 0.25, 0.25, 0.25], ["O", "24g", 0, 0.1767, 0.3096]], "relaxed_in": "r²SCAN+U (U = 1.7 eV on Mn)", "starting_structure": "a calculated one from the Alexandria database"}, "ground_state": {"method": "r²SCAN+U", "program": "dft", "energy_above_hull_meV_per_atom": 16, "magnetic_order": "antiferromagnetic"}, "notes_on_the_results": {"notes": ["The zone's boundary is listed only where a wave doubles the cell. The softest mode there has 49% of its kinetic energy on La, 22% on Mn and 22% on Ga, and moves the atoms mostly across the wavevector.", "The spectrum has no gap wider than 6 cm⁻¹.", "The forces are those of its calculated antiferromagnetic order at 0 K."]}, "run_times": {"this_property": ["r²SCAN+U single point, 30 runs (spin-polarised): from 15 s (40 atoms, 4×4×4 k-mesh) to 96 s (80 atoms, 32 k-points) on 16 vCPUs (AMD EPYC), summing to 30 min.", "PBEsol+U single point, 2 runs (40 atoms, 3×3×3 k-mesh, spin-polarised): 9 to 12 s each on 4 vCPUs (AMD EPYC).", "PBEsol+U single point (40 atoms, 5×5×5 k-mesh, spin-polarised): 9 s on 16 vCPUs (AMD EPYC).", "PBEsol+U search for the lowest filling of the orbitals (40 atoms, 2×2×2 k-mesh, spin-polarised, light settings): 20 s on 4 vCPUs (AMD EPYC).", "PBEsol+U relaxation (40 atoms, 3×3×3 k-mesh, spin-polarised, 4 steps): 13 s on 16 vCPUs (AMD EPYC).", "PBEsol+U single point with band energies, 2 runs (40 atoms, 5×5×5 k-mesh, spin-polarised): 12 s (bands at 6 k-points) and 15 s (bands at 16 k-points) on 16 vCPUs (AMD EPYC).", "PBEsol+U DFPT permittivity and Born charges with their ground state (40 atoms, 54 k-points, further k-points of its own for the field's response, spin-polarised): 44 s on 16 vCPUs (AMD EPYC).", "phonopy, phonon spectrum and thermal properties from given force constants (20 atoms): 3 s on 4 vCPUs (AMD EPYC).", "phonopy, phonon density of states from given force constants (20 atoms): 2 s on 4 vCPUs (AMD EPYC).", "phonopy, phonon dispersion from given force constants (20 atoms): 1 s on 4 vCPUs (AMD EPYC).", "Together these used 8.6 vCPU-hours."]}}